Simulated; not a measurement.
{"formula": "Ba2ErCl7", "space_group": "P2_1/c", "property": "infrared spectrum", "method": {"name": "r²SCAN+rVV10, from the harmonic vibrations at Γ and the Born charges, with the response to a field in r²SCAN", "program": "our DFT code", "known_error": "In our tests of r²SCAN on 200 measured infrared and Raman lines of 41 crystals, half of the frequencies were within 1.6% and nine in ten within 7%, soft ones worst, but no intensity was compared with a measurement; none of those tests used our PAW files with 4f in the core."}, "notes": ["By symmetry, the optical modes are 30Ag + 30Bg, seen in Raman spectra alone; and 29Au + 28Bu, seen in infrared spectra alone.", "Only a few kinds of bond are examined in naming a mode's motion, so it may also stretch others.", "The lines are at their harmonic, transverse frequencies. Stability away from Γ wasn't calculated. Intensities are areas, averaged over directions and for a mole of the formula as it's written. A relative one has the largest as 100, and is null where symmetry forbids the line. Brackets give the direction of the field that is absorbed. Only the main shares of the kinetic energy are given.", "The remaining notes are on the crystal's structure and ground state.", "Er is calculated as trivalent, with its 4f electrons held in the core, so their moment and levels are left out. Its PAW file is pslibrary's, regenerated with an added f projector that was set by agreement with VASP.", "The gap in r²SCAN+rVV10 is usually too narrow, but the 4f levels that are left out, above all Pr's and Tb's, can really lie inside a wide gap, and make the real one narrower still."], "caution": "Some of these results are doubtful; see the notes after them.", "values": {"infrared_active_lines": 57, "strongest_line_cm-1": 143, "its_intensity_km_per_mol": 215, "total_intensity_km_per_mol": 1586, "highest_polar_longitudinal_frequency_cm-1": 266, "lines": [{"frequency_cm-1": 35, "symmetry": "Au (∥ b)", "relative_intensity": 0, "raman_active": false, "kinetic_energy": "Ba 43%, Cl 40%, Er 16%"}, {"frequency_cm-1": 40, "symmetry": "Ag", "relative_intensity": null, "raman_active": true, "kinetic_energy": "Cl 39%, Er 32%, Ba 29%", "motion": "shifts ErCl₇ groups"}, {"frequency_cm-1": 42, "symmetry": "Ag", "relative_intensity": null, "raman_active": true, "kinetic_energy": "Ba 42%, Er 29%, Cl 29%"}, {"frequency_cm-1": 46, "symmetry": "Bg", "relative_intensity": null, "raman_active": true, "kinetic_energy": "Cl 75%, Ba 15%"}, {"frequency_cm-1": 46, "symmetry": "Au (∥ b)", "relative_intensity": 0, "raman_active": false, "kinetic_energy": "Ba 51%, Cl 27%, Er 22%"}, {"frequency_cm-1": 48, "symmetry": "Ag", "relative_intensity": null, "raman_active": true, "kinetic_energy": "Cl 65%, Er 20%"}, {"frequency_cm-1": 53, "symmetry": "Ag", "relative_intensity": null, "raman_active": true, "kinetic_energy": "Ba 61%, Cl 28%"}, {"frequency_cm-1": 55, "symmetry": "Bu (⊥ b)", "relative_intensity": 7, "raman_active": false, "kinetic_energy": "Ba 63%, Cl 29%"}, {"frequency_cm-1": 56, "symmetry": "Bg", "relative_intensity": null, "raman_active": true, "kinetic_energy": "Cl 51%, Er 32%, Ba 16%", "motion": "shifts ErCl₇ groups"}, {"frequency_cm-1": 57, "symmetry": "Ag", "relative_intensity": null, "raman_active": true, "kinetic_energy": "Ba 63%, Cl 21%, Er 16%"}, {"frequency_cm-1": 59, "symmetry": "Au (∥ b)", "relative_intensity": 1, "raman_active": false, "kinetic_energy": "Ba 55%, Cl 41%"}, {"frequency_cm-1": 61, "symmetry": "Bg", "relative_intensity": null, "raman_active": true, "kinetic_energy": "Ba 76%, Cl 19%"}, {"frequency_cm-1": 62, "symmetry": "Ag", "relative_intensity": null, "raman_active": true, "kinetic_energy": "Ba 64%, Cl 21%, Er 16%"}, {"frequency_cm-1": 63, "symmetry": "Bg", "relative_intensity": null, "raman_active": true, "kinetic_energy": "Ba 42%, Er 41%, Cl 16%"}, {"frequency_cm-1": 63, "symmetry": "Bu (⊥ b)", "relative_intensity": 11, "raman_active": false, "kinetic_energy": "Cl 53%, Ba 40%"}, {"frequency_cm-1": 66, "symmetry": "Au (∥ b)", "relative_intensity": 0, "raman_active": false, "kinetic_energy": "Ba 49%, Cl 39%"}, {"frequency_cm-1": 68, "symmetry": "Bg", "relative_intensity": null, "raman_active": true, "kinetic_energy": "Ba 72%"}, {"frequency_cm-1": 68, "symmetry": "Bu (⊥ b)", "relative_intensity": 0, "raman_active": false, "kinetic_energy": "Ba 43%, Er 36%, Cl 21%"}, {"frequency_cm-1": 69, "symmetry": "Au (∥ b)", "relative_intensity": 7, "raman_active": false, "kinetic_energy": "Cl 58%, Ba 40%"}, {"frequency_cm-1": 69, "symmetry": "Bu (⊥ b)", "relative_intensity": 7, "raman_active": false, "kinetic_energy": "Ba 61%, Cl 32%"}, {"frequency_cm-1": 71, "symmetry": "Bg", "relative_intensity": null, "raman_active": true, "kinetic_energy": "Ba 79%"}, {"frequency_cm-1": 75, "symmetry": "Ag", "relative_intensity": null, "raman_active": true, "kinetic_energy": "Ba 77%"}, {"frequency_cm-1": 76, "symmetry": "Bg", "relative_intensity": null, "raman_active": true, "kinetic_energy": "Ba 70%, Cl 29%"}, {"frequency_cm-1": 77, "symmetry": "Au (∥ b)", "relative_intensity": 0, "raman_active": false, "kinetic_energy": "Ba 37%, Er 34%, Cl 29%"}, {"frequency_cm-1": 79, "symmetry": "Bu (⊥ b)", "relative_intensity": 14, "raman_active": false, "kinetic_energy": "Ba 60%, Cl 35%"}, {"frequency_cm-1": 79, "symmetry": "Bg", "relative_intensity": null, "raman_active": true, "kinetic_energy": "Ba 36%, Cl 33%, Er 31%"}, {"frequency_cm-1": 85, "symmetry": "Bu (⊥ b)", "relative_intensity": 7, "raman_active": false, "kinetic_energy": "Ba 45%, Cl 40%, Er 16%"}, {"frequency_cm-1": 86, "symmetry": "Au (∥ b)", "relative_intensity": 0, "raman_active": false, "kinetic_energy": "Cl 43%, Er 37%, Ba 20%"}, {"frequency_cm-1": 87, "symmetry": "Bu (⊥ b)", "relative_intensity": 6, "raman_active": false, "kinetic_energy": "Cl 51%, Ba 40%"}, {"frequency_cm-1": 88, "symmetry": "Ag", "relative_intensity": null, "raman_active": true, "kinetic_energy": "Cl 58%, Ba 38%"}, {"frequency_cm-1": 89, "symmetry": "Bg", "relative_intensity": null, "raman_active": true, "kinetic_energy": "Cl 52%, Er 27%, Ba 22%"}, {"frequency_cm-1": 90, "symmetry": "Au (∥ b)", "relative_intensity": 6, "raman_active": false, "kinetic_energy": "Cl 47%, Ba 39%"}, {"frequency_cm-1": 93, "symmetry": "Ag", "relative_intensity": null, "raman_active": true, "kinetic_energy": "Cl 64%, Ba 31%"}, {"frequency_cm-1": 95, "symmetry": "Bg", "relative_intensity": null, "raman_active": true, "kinetic_energy": "Cl 52%, Ba 26%, Er 22%"}, {"frequency_cm-1": 95, "symmetry": "Au (∥ b)", "relative_intensity": 3, "raman_active": false, "kinetic_energy": "Cl 69%, Ba 29%", "motion": "bends ErCl₇ groups"}, {"frequency_cm-1": 98, "symmetry": "Bu (⊥ b)", "relative_intensity": 7, "raman_active": false, "kinetic_energy": "Cl 52%, Er 24%, Ba 24%"}, {"frequency_cm-1": 101, "symmetry": "Ag", "relative_intensity": null, "raman_active": true, "kinetic_energy": "Cl 66%, Ba 23%", "motion": "bends ErCl₇ groups"}, {"frequency_cm-1": 102, "symmetry": "Bu (⊥ b)", "relative_intensity": 14, "raman_active": false, "kinetic_energy": "Cl 41%, Ba 36%, Er 23%"}, {"frequency_cm-1": 102, "symmetry": "Bg", "relative_intensity": null, "raman_active": true, "kinetic_energy": "Cl 88%", "motion": "bends ErCl₇ groups"}, {"frequency_cm-1": 105, "symmetry": "Au (∥ b)", "relative_intensity": 5, "raman_active": false, "kinetic_energy": "Ba 53%, Cl 40%"}, {"frequency_cm-1": 106, "symmetry": "Ag", "relative_intensity": null, "raman_active": true, "kinetic_energy": "Ba 42%, Cl 40%, Er 18%"}, {"frequency_cm-1": 107, "symmetry": "Au (∥ b)", "relative_intensity": 2, "raman_active": false, "kinetic_energy": "Cl 70%, Ba 27%"}, {"frequency_cm-1": 110, "symmetry": "Ag", "relative_intensity": null, "raman_active": true, "kinetic_energy": "Cl 49%, Ba 43%"}, {"frequency_cm-1": 111, "symmetry": "Bu (⊥ b)", "relative_intensity": 4, "raman_active": false, "kinetic_energy": "Cl 82%, Ba 16%"}, {"frequency_cm-1": 113, "symmetry": "Au (∥ b)", "relative_intensity": 14, "raman_active": false, "kinetic_energy": "Cl 48%, Ba 44%"}, {"frequency_cm-1": 113, "symmetry": "Bg", "relative_intensity": null, "raman_active": true, "kinetic_energy": "Cl 88%", "motion": "bends ErCl₇ groups"}, {"frequency_cm-1": 114, "symmetry": "Bu (⊥ b)", "relative_intensity": 3, "raman_active": false, "kinetic_energy": "Cl 84%"}, {"frequency_cm-1": 117, "symmetry": "Bg", "relative_intensity": null, "raman_active": true, "kinetic_energy": "Cl 49%, Ba 48%"}, {"frequency_cm-1": 117, "symmetry": "Ag", "relative_intensity": null, "raman_active": true, "kinetic_energy": "Cl 70%, Ba 18%"}, {"frequency_cm-1": 119, "symmetry": "Bu (⊥ b)", "relative_intensity": 2, "raman_active": false, "kinetic_energy": "Cl 66%, Ba 24%"}, {"frequency_cm-1": 119, "symmetry": "Au (∥ b)", "relative_intensity": 3, "raman_active": false, "kinetic_energy": "Cl 83%"}, {"frequency_cm-1": 124, "symmetry": "Bu (⊥ b)", "relative_intensity": 9, "raman_active": false, "kinetic_energy": "Cl 86%", "motion": "bends ErCl₇ groups"}, {"frequency_cm-1": 125, "symmetry": "Bg", "relative_intensity": null, "raman_active": true, "kinetic_energy": "Cl 72%, Ba 18%"}, {"frequency_cm-1": 127, "symmetry": "Au (∥ b)", "relative_intensity": 11, "raman_active": false, "kinetic_energy": "Cl 76%, Ba 19%"}, {"frequency_cm-1": 128, "symmetry": "Ag", "relative_intensity": null, "raman_active": true, "kinetic_energy": "Cl 82%"}, {"frequency_cm-1": 130, "symmetry": "Bg", "relative_intensity": null, "raman_active": true, "kinetic_energy": "Cl 78%, Ba 17%"}, {"frequency_cm-1": 135, "symmetry": "Ag", "relative_intensity": null, "raman_active": true, "kinetic_energy": "Cl 97%"}, {"frequency_cm-1": 137, "symmetry": "Bu (⊥ b)", "relative_intensity": 5, "raman_active": false, "kinetic_energy": "Cl 91%", "motion": "bends ErCl₇ groups"}, {"frequency_cm-1": 139, "symmetry": "Au (∥ b)", "relative_intensity": 27, "raman_active": false, "kinetic_energy": "Cl 71%, Er 17%", "motion": "bends ErCl₇ groups"}, {"frequency_cm-1": 140, "symmetry": "Ag", "relative_intensity": null, "raman_active": true, "kinetic_energy": "Cl 81%, Er 16%", "motion": "bends ErCl₇ groups"}, {"frequency_cm-1": 142, "symmetry": "Bg", "relative_intensity": null, "raman_active": true, "kinetic_energy": "Cl 74%, Er 21%", "motion": "bends ErCl₇ groups"}, {"frequency_cm-1": 143, "symmetry": "Bu (⊥ b)", "relative_intensity": 100, "raman_active": false, "kinetic_energy": "Cl 69%, Er 24%", "motion": "bends ErCl₇ groups"}, {"frequency_cm-1": 143, "symmetry": "Au (∥ b)", "relative_intensity": 0, "raman_active": false, "kinetic_energy": "Cl 70%, Er 26%", "motion": "bends ErCl₇ groups"}, {"frequency_cm-1": 146, "symmetry": "Bu (⊥ b)", "relative_intensity": 48, "raman_active": false, "kinetic_energy": "Cl 83%", "motion": "bends ErCl₇ groups"}, {"frequency_cm-1": 149, "symmetry": "Au (∥ b)", "relative_intensity": 36, "raman_active": false, "kinetic_energy": "Cl 77%, Er 20%"}, {"frequency_cm-1": 150, "symmetry": "Ag", "relative_intensity": null, "raman_active": true, "kinetic_energy": "Cl 84%", "motion": "bends ErCl₇ groups"}, {"frequency_cm-1": 155, "symmetry": "Bu (⊥ b)", "relative_intensity": 98, "raman_active": false, "kinetic_energy": "Cl 79%", "motion": "bends ErCl₇ groups"}, {"frequency_cm-1": 155, "symmetry": "Bg", "relative_intensity": null, "raman_active": true, "kinetic_energy": "Cl 88%", "motion": "bends ErCl₇ groups"}, {"frequency_cm-1": 155, "symmetry": "Ag", "relative_intensity": null, "raman_active": true, "kinetic_energy": "Cl 76%", "motion": "bends ErCl₇ groups"}, {"frequency_cm-1": 160, "symmetry": "Bg", "relative_intensity": null, "raman_active": true, "kinetic_energy": "Cl 97%", "motion": "stretches Er–Cl antisymmetrically"}, {"frequency_cm-1": 161, "symmetry": "Ag", "relative_intensity": null, "raman_active": true, "kinetic_energy": "Cl 85%", "motion": "bends ErCl₇ groups"}, {"frequency_cm-1": 162, "symmetry": "Au (∥ b)", "relative_intensity": 14, "raman_active": false, "kinetic_energy": "Cl 94%", "motion": "bends ErCl₇ groups"}, {"frequency_cm-1": 170, "symmetry": "Au (∥ b)", "relative_intensity": 22, "raman_active": false, "kinetic_energy": "Cl 95%", "motion": "stretches Er–Cl antisymmetrically"}, {"frequency_cm-1": 171, "symmetry": "Ag", "relative_intensity": null, "raman_active": true, "kinetic_energy": "Cl 98%", "motion": "bends ErCl₇ groups"}, {"frequency_cm-1": 171, "symmetry": "Bg", "relative_intensity": null, "raman_active": true, "kinetic_energy": "Cl 95%", "motion": "bends ErCl₇ groups"}, {"frequency_cm-1": 172, "symmetry": "Bu (⊥ b)", "relative_intensity": 2, "raman_active": false, "kinetic_energy": "Cl 96%"}, {"frequency_cm-1": 176, "symmetry": "Bg", "relative_intensity": null, "raman_active": true, "kinetic_energy": "Cl 91%", "motion": "bends ErCl₇ groups"}, {"frequency_cm-1": 178, "symmetry": "Bu (⊥ b)", "relative_intensity": 27, "raman_active": false, "kinetic_energy": "Cl 94%", "motion": "bends ErCl₇ groups"}, {"frequency_cm-1": 180, "symmetry": "Ag", "relative_intensity": null, "raman_active": true, "kinetic_energy": "Cl 96%"}, {"frequency_cm-1": 183, "symmetry": "Bg", "relative_intensity": null, "raman_active": true, "kinetic_energy": "Cl 98%"}, {"frequency_cm-1": 184, "symmetry": "Ag", "relative_intensity": null, "raman_active": true, "kinetic_energy": "Cl 82%, Er 16%"}, {"frequency_cm-1": 186, "symmetry": "Bu (⊥ b)", "relative_intensity": 33, "raman_active": false, "kinetic_energy": "Cl 88%"}, {"frequency_cm-1": 189, "symmetry": "Au (∥ b)", "relative_intensity": 3, "raman_active": false, "kinetic_energy": "Cl 97%"}, {"frequency_cm-1": 192, "symmetry": "Ag", "relative_intensity": null, "raman_active": true, "kinetic_energy": "Cl 93%", "motion": "stretches Er–Cl antisymmetrically"}, {"frequency_cm-1": 194, "symmetry": "Au (∥ b)", "relative_intensity": 2, "raman_active": false, "kinetic_energy": "Cl 93%"}, {"frequency_cm-1": 195, "symmetry": "Au (∥ b)", "relative_intensity": 36, "raman_active": false, "kinetic_energy": "Cl 93%", "motion": "bends ErCl₇ groups"}, {"frequency_cm-1": 197, "symmetry": "Bg", "relative_intensity": null, "raman_active": true, "kinetic_energy": "Cl 94%"}, {"frequency_cm-1": 197, "symmetry": "Bu (⊥ b)", "relative_intensity": 17, "raman_active": false, "kinetic_energy": "Cl 97%", "motion": "stretches Er–Cl antisymmetrically"}, {"frequency_cm-1": 204, "symmetry": "Bg", "relative_intensity": null, "raman_active": true, "kinetic_energy": "Cl 89%"}, {"frequency_cm-1": 208, "symmetry": "Au (∥ b)", "relative_intensity": 3, "raman_active": false, "kinetic_energy": "Cl 98%", "motion": "bends ErCl₇ groups"}, {"frequency_cm-1": 209, "symmetry": "Bu (⊥ b)", "relative_intensity": 12, "raman_active": false, "kinetic_energy": "Cl 93%"}, {"frequency_cm-1": 210, "symmetry": "Ag", "relative_intensity": null, "raman_active": true, "kinetic_energy": "Cl 95%"}, {"frequency_cm-1": 211, "symmetry": "Au (∥ b)", "relative_intensity": 41, "raman_active": false, "kinetic_energy": "Cl 86%", "motion": "stretches Er–Cl antisymmetrically"}, {"frequency_cm-1": 212, "symmetry": "Bg", "relative_intensity": null, "raman_active": true, "kinetic_energy": "Cl 98%", "motion": "bends ErCl₇ groups"}, {"frequency_cm-1": 214, "symmetry": "Ag", "relative_intensity": null, "raman_active": true, "kinetic_energy": "Cl 98%"}, {"frequency_cm-1": 216, "symmetry": "Bg", "relative_intensity": null, "raman_active": true, "kinetic_energy": "Cl 96%", "motion": "stretches Er–Cl antisymmetrically"}, {"frequency_cm-1": 218, "symmetry": "Bu (⊥ b)", "relative_intensity": 1, "raman_active": false, "kinetic_energy": "Cl 99%"}, {"frequency_cm-1": 220, "symmetry": "Ag", "relative_intensity": null, "raman_active": true, "kinetic_energy": "Cl 93%", "motion": "bends ErCl₇ groups"}, {"frequency_cm-1": 221, "symmetry": "Au (∥ b)", "relative_intensity": 0, "raman_active": false, "kinetic_energy": "Cl 98%"}, {"frequency_cm-1": 223, "symmetry": "Bu (⊥ b)", "relative_intensity": 13, "raman_active": false, "kinetic_energy": "Cl 96%", "motion": "bends ErCl₇ groups"}, {"frequency_cm-1": 223, "symmetry": "Ag", "relative_intensity": null, "raman_active": true, "kinetic_energy": "Cl 92%", "motion": "stretches Er–Cl antisymmetrically"}, {"frequency_cm-1": 223, "symmetry": "Bg", "relative_intensity": null, "raman_active": true, "kinetic_energy": "Cl 94%", "motion": "bends ErCl₇ groups"}, {"frequency_cm-1": 225, "symmetry": "Bg", "relative_intensity": null, "raman_active": true, "kinetic_energy": "Cl 94%"}, {"frequency_cm-1": 226, "symmetry": "Au (∥ b)", "relative_intensity": 0, "raman_active": false, "kinetic_energy": "Cl 97%"}, {"frequency_cm-1": 228, "symmetry": "Bu (⊥ b)", "relative_intensity": 10, "raman_active": false, "kinetic_energy": "Cl 96%", "motion": "bends ErCl₇ groups"}, {"frequency_cm-1": 229, "symmetry": "Au (∥ b)", "relative_intensity": 2, "raman_active": false, "kinetic_energy": "Cl 95%", "motion": "stretches Er–Cl antisymmetrically"}, {"frequency_cm-1": 231, "symmetry": "Bg", "relative_intensity": null, "raman_active": true, "kinetic_energy": "Cl 86%", "motion": "stretches Er–Cl antisymmetrically"}, {"frequency_cm-1": 231, "symmetry": "Bu (⊥ b)", "relative_intensity": 22, "raman_active": false, "kinetic_energy": "Cl 92%", "motion": "stretches Er–Cl antisymmetrically"}, {"frequency_cm-1": 232, "symmetry": "Ag", "relative_intensity": null, "raman_active": true, "kinetic_energy": "Cl 98%", "motion": "bends ErCl₇ groups"}, {"frequency_cm-1": 233, "symmetry": "Ag", "relative_intensity": null, "raman_active": true, "kinetic_energy": "Cl 91%", "motion": "stretches Er–Cl antisymmetrically"}, {"frequency_cm-1": 238, "symmetry": "Au (∥ b)", "relative_intensity": 15, "raman_active": false, "kinetic_energy": "Cl 92%", "motion": "stretches Er–Cl antisymmetrically"}, {"frequency_cm-1": 249, "symmetry": "Bg", "relative_intensity": null, "raman_active": true, "kinetic_energy": "Cl 83%, Er 16%", "motion": "stretches Er–Cl antisymmetrically"}, {"frequency_cm-1": 259, "symmetry": "Bu (⊥ b)", "relative_intensity": 3, "raman_active": false, "kinetic_energy": "Cl 85%", "motion": "stretches Er–Cl antisymmetrically"}, {"frequency_cm-1": 262, "symmetry": "Bu (⊥ b)", "relative_intensity": 0, "raman_active": false, "kinetic_energy": "Cl 97%", "motion": "stretches Er–Cl symmetrically"}, {"frequency_cm-1": 263, "symmetry": "Bg", "relative_intensity": null, "raman_active": true, "kinetic_energy": "Cl 97%", "motion": "stretches Er–Cl symmetrically"}, {"frequency_cm-1": 265, "symmetry": "Au (∥ b)", "relative_intensity": 0, "raman_active": false, "kinetic_energy": "Cl 98%", "motion": "stretches Er–Cl symmetrically"}, {"frequency_cm-1": 267, "symmetry": "Ag", "relative_intensity": null, "raman_active": true, "kinetic_energy": "Cl 100%", "motion": "stretches Er–Cl symmetrically"}]}, "structure": {"cell": {"a": 6.74, "b": 15.465, "c": 10.463, "beta": 90.56}, "sites": [["Ba", "4e", 0.2363, 0.0611, 0.3238], ["Ba", "4e", 0.2366, 0.7201, 0.4506], ["Er", "4e", 0.283, 0.1268, 0.782], ["Cl", "4e", 0.0116, 0.2429, 0.3022], ["Cl", "4e", 0.0131, 0.105, 0.586], ["Cl", "4e", 0.2094, 0.5408, 0.2861], ["Cl", "4e", 0.2114, 0.1396, 0.0296], ["Cl", "4e", 0.3678, 0.5701, 0.6225], ["Cl", "4e", 0.5001, 0.2284, 0.2961], ["Cl", "4e", 0.4977, 0.6044, 0.9287]], "relaxed_in": "r²SCAN+rVV10", "starting_structure": "a measured one from the Crystallography Open Database"}, "ground_state": {"method": "r²SCAN+rVV10", "program": "our DFT code", "energy_above_hull_meV_per_atom": 0, "magnetic_order_without_4f_moments": "none"}, "notes_on_the_results": {"notes": ["The second strongest line, at 155 cm⁻¹, is 98% as strong as the strongest, so a small error could make them change places.", "The Born charges, as means over directions and each element's atoms, are 2.74 for Ba, 3.56 for Er and −1.29 for Cl. A line's dipole needn't follow from the mean Born charges, since their principal values run from −2.03 to −0.69 for Cl.", "The remaining notes are on the crystal's structure and ground state.", "Learned potentials relaxed some other structures of this formula and put them higher, and DFT didn't calculate them, so one may still be lower."]}, "run_times": {"this_property": ["Our DFT code, r²SCAN+rVV10 finite-difference Γ-point phonons with their ground state (40 atoms, 12 k-points): 1.7 h on 16 vCPUs (Intel Xeon).", "Our DFT code, r²SCAN DFPT permittivity and Born charges with their ground state (40 atoms, 12 k-points): 15 min on 16 vCPUs (Intel Xeon).", "Together these used 32 vCPU-hours."]}}